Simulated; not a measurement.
{"subject": "Diffusion of Ag along the coincidence interface of Rh(111) with β-Si3N4(0001)", "series": ["Solutes and the host's own atoms diffusing along the coincidence interface of Rh(111) with β-Si3N4(0001), in which the moving element changes", "Diffusion of Ag along interfaces of Rh (fcc), in which the liner or cap changes"], "method": "Plane-wave PAW r²SCAN, at a cutoff of 510 eV, with no spin–orbit coupling, zero-point energy, tunnelling or entropy. The periodic cell has 293 sites and one defect, 13.4 Å from its images. Its size is fixed, as are the atoms at its second interface, 10.7 Å away through the Rh and 12.0 Å on the other side. The perfect crystal's cell has 108 sites, and meshes that are about as dense. A learned potential proposed the defect's forms and the hops between them, some of several atoms at once, from 4.4 Å into the Rh, where heights are negative, to 1.0 Å beyond the interface. The guest wasn't tried on the sites of the Si3N4 or inside that, where it may lie lower. An optimiser of ours then relaxed on r²SCAN's forces the forms that might be lowest, and the forms and saddles of the lowest routes, aiming at 0.03 eV/Å, on 2 k-points and with a Gaussian smearing of 0.25 eV. Those runs had no spin. It passed by those of the host's hops that the potential, corrected by the case's DFT results, put about 0.3 eV or more under their route's top. Hops in which atoms pass from site to site in a ring round the cell were left out. Each relaxed hop was traced from end to end, in steps that move no atom by more than about 1 Å, so a short one may have no points but its ends and its top. No frequencies were calculated. Each energy is a single point on 19 k-points, with a search for lower electronic states, extrapolated from a smearing of 0.15 eV. There the program solves a few k-points and interpolates to the rest, and the search's trials take a coarser mesh. The other methods are such single points on r²SCAN's deciding structures, on 19 k-points, scaled to their own volume of Rh: PBEsol (480 eV, lengths × 0.9943) and RPBE (480 eV, lengths × 1.0142). Lengths, charges and moments are r²SCAN's. A route is a chain of hops that carries Ag on without end, at least partly along the named direction, and its migration barrier is its highest point over that defect's lowest form. A guest and its vacancy or extra atom travel together, within about half the cell's width, so routes on which they part are left out. Each activation energy counts from the lowest state in its own cell, so where the interface binds the mover it can have a higher one than the crystal and still carry more. An activation energy adds the cost of forming that defect from the lowest state of Ag in the same cell, with the host's atoms taken from or given to the perfect crystal.", "known_errors": "In random cases without a gap, a second search, twice as hard and on another potential, changed the easiest direction's value by 0.03 eV on average (2% of the mean value), and by over 0.1 eV in 4 of 32, and the other direction's by 0.02 eV on average (1% of the mean value), and by over 0.1 eV in 3 of 32. In tests, mostly of metals' grain boundaries, a new search in a cell of about twice the area changed the easiest direction's value by 0.15 eV on average (8% of the mean value), and by over 0.1 eV in 7 of 12, and the other direction's by 0.13 eV on average (6% of the mean value), and by over 0.1 eV in 3 of 11. One ordered boundary or interface at 0 K isn't a real one, which is more disordered and has many routes.", "lab_check": "This sort missed its lab check, of activation energies along wires' interfaces. Differences between liners or caps were off by 0.39 eV, or 128% of their measured size. Real liners and caps are often amorphous, and ours are crystals.", "clean_interface": {"method": "r²SCAN", "surface_cells_of_wire_and_partner": [25, 3], "angle_between_their_shortest_lattice_vectors_deg": 30.0, "wire_strain_percent": 0, "partner_principal_strains_percent": [2.0, 2.0], "wire_thickness_A": 10.7, "partner_thickness_A": 12.0, "wire_atoms_in_a_full_layer": 25, "wire_atoms_added_at_the_interface": 0, "wires_outer_layers": [{"atoms": 25, "spacing_from_the_partners_first_layer_A": 1.95}], "pairs_across_the_interface": {"Rh-N": {"shortest_A": 2.08, "within_2.56_A": {"pairs_per_nm2": 11.5, "mean_A": 2.2}}, "Rh-Si": {"shortest_A": 2.26, "within_3.04_A": {"pairs_per_nm2": 19.2, "mean_A": 2.67}}}, "work_of_separation_J_m2": 2.5, "work_of_parting_one_layer_within_the_wire_J_m2": 3.88, "found_by": "learned potentials' searches over translations and the number of the wire's atoms, with the lowest forms relaxed in r²SCAN. The orientation and termination were chosen, and the interface was kept sharp."}, "in_the_perfect_crystal": [{"defect": "Ag on a site", "searched": {"PET-MAD": {"starts": 5, "forms": 1}, "r²SCAN": {"forms": 1}}, "forms": [{"form": "A", "Ag": {"neighbours_A": {"Rh": [2.73, 2.73, 2.73, 2.73, 2.73, 2.73, 2.73, 2.73, 2.73, 2.73, 2.73, 2.73]}, "next_atom_beyond_those_A": 3.79, "Voronoi_volume_A3": 14.4, "from_the_nearest_Rh_site_A": 0.0, "Bader_charge_e": 0.06}, "over_the_lowest_form_eV": {"r²SCAN": 0.0}}], "lowest_form_over_the_lowest_state_of_Ag_here_eV": {"r²SCAN": 0.0, "PBEsol": 0.0, "RPBE": 0.0}}, {"defect": "Ag in place of Rh, with one Rh vacancy", "searched": {"PET-MAD": {"starts": 20, "forms": 5, "paths": 14}, "r²SCAN": {"forms": 4, "paths": 2, "further_tops_looked_at": 2}}, "forms": [{"form": "A", "Ag": {"neighbours_A": {"Rh": [2.68, 2.68, 2.68, 2.68, 2.72, 2.72, 2.77, 2.77, 2.77, 2.77, 2.83]}, "next_atom_beyond_those_A": 3.67, "Voronoi_volume_A3": 15.7, "from_the_nearest_Rh_site_A": 0.12, "Bader_charge_e": 0.06}, "emptiest_Rh_site_before_it_was_emptied": {"neighbours_A": {"Rh": [2.69, 2.69, 2.69, 2.69, 2.69, 2.69, 2.69, 2.69, 2.69, 2.69, 2.69, 2.69]}, "next_atom_beyond_those_A": 3.8, "Voronoi_volume_A3": 13.7}, "nearest_atom_to_that_site_now_A": 2.57, "Ag_to_that_A": 2.57, "over_the_lowest_form_eV": {"r²SCAN": 0.0}}, {"form": "B", "Ag": {"neighbours_A": {"Rh": [2.72, 2.72, 2.72, 2.73, 2.73, 2.73, 2.73, 2.73, 2.74, 2.74, 2.74, 2.74]}, "next_atom_beyond_those_A": 3.78, "Voronoi_volume_A3": 14.4, "from_the_nearest_Rh_site_A": 0.01, "Bader_charge_e": 0.06}, "emptiest_Rh_site_before_it_was_emptied": {"neighbours_A": {"Rh": [2.69, 2.69, 2.69, 2.69, 2.69, 2.69, 2.69, 2.69, 2.69, 2.69, 2.69, 2.69]}, "next_atom_beyond_those_A": 3.8, "Voronoi_volume_A3": 13.7}, "nearest_atom_to_that_site_now_A": 2.61, "Ag_to_that_A": 4.64, "over_the_lowest_form_eV": {"r²SCAN": 0.13}}], "lowest_form_over_the_lowest_state_of_Ag_here_eV": {"r²SCAN": 1.62, "PBEsol": 1.85, "RPBE": 1.5}, "main_hops": [{"hop": 1, "between_forms": ["A", "A"], "atoms_that_move_A": [["Ag", 2.45]], "Ag_at_the_top": {"neighbours_A": {"Rh": [2.51, 2.51, 2.51, 2.52, 2.96, 2.96, 2.96, 2.96]}, "next_atom_beyond_those_A": 3.52, "Voronoi_volume_A3": 17.8, "Bader_charge_e": 0.12}, "top_over_its_two_ends_eV": {"r²SCAN": [1.04, 1.04]}, "top_over_the_lowest_form_eV": {"r²SCAN": 1.04}}, {"hop": 2, "between_forms": ["A", "B"], "atoms_that_move_A": [["Rh", 2.57]], "Rh_at_the_top": {"neighbours_A": {"Rh": [2.45, 2.46, 2.46, 2.47, 2.88, 2.92, 2.92, 2.92]}, "next_atom_beyond_those_A": 3.43, "Voronoi_volume_A3": 17.2, "Bader_charge_e": 0.07}, "top_over_its_two_ends_eV": {"r²SCAN": [1.83, 1.7]}, "top_over_the_lowest_form_eV": {"r²SCAN": 1.83}}], "lowest_route_in_any_direction": {"hops_in_a_repeat": 7, "repeat_A": 2.69, "highest_hop": 2, "migration_barrier_eV": {"r²SCAN": 1.83, "PBEsol": 1.98, "RPBE": 1.7}}}, {"defect": "Ag as an interstitial, or on a site beside an interstitial Rh atom", "not_calculated": "The learned potential put this defect's forms, and any routes that it found, over 1 eV above another's."}], "at_the_interface": [{"defect": "Ag on a site", "searched": {"PET-MAD": {"starts": 34, "forms": 19}, "r²SCAN": {"forms": 3}}, "forms": [{"form": "A", "Ag": {"height_A": -0.75, "neighbours_A": {"Rh": [2.68, 2.69, 2.75, 2.76, 2.76, 2.77, 2.89, 2.9, 2.93], "Si": [2.84], "N": [2.86, 2.88]}, "next_atom_beyond_those_A": 3.28, "Voronoi_volume_A3": 15.9, "from_the_nearest_Rh_site_A": 0.28, "Bader_charge_e": 0.16}, "over_the_lowest_form_eV": {"r²SCAN": 0.0}}], "lowest_form_over_the_lowest_state_of_Ag_here_eV": {"r²SCAN": 0.0, "PBEsol": 0.0, "RPBE": 0.0}}, {"defect": "Ag in place of Rh, with one Rh vacancy", "searched": {"PET-MAD": {"starts": 292, "forms": 274, "paths": 440}, "r²SCAN": {"forms": 18, "paths": 14, "further_tops_looked_at": 2}}, "forms": [{"form": "A", "Ag": {"height_A": -0.72, "neighbours_A": {"Rh": [2.67, 2.67, 2.69, 2.7, 2.77, 2.91, 3.05, 3.1], "N": [2.72, 3.0, 3.02, 3.28]}, "next_atom_beyond_those_A": 3.42, "Voronoi_volume_A3": 17.6, "from_the_nearest_Rh_site_A": 0.5, "Bader_charge_e": 0.22}, "emptiest_Rh_site_before_it_was_emptied": {"height_A": -0.85, "neighbours_A": {"N": [2.32, 2.78], "Si": [2.41, 2.8], "Rh": [2.55, 2.63, 2.66, 2.68, 2.71, 2.77, 2.85, 2.88, 2.94]}, "next_atom_beyond_those_A": 3.52, "Voronoi_volume_A3": 13.5}, "nearest_atom_to_that_site_now_A": 2.18, "Ag_to_that_A": 2.18, "over_the_lowest_form_eV": {"r²SCAN": 0.0}}, {"form": "B", "Ag": {"height_A": -0.75, "neighbours_A": {"Rh": [2.65, 2.66, 2.8, 2.82, 2.82, 2.83, 2.86, 2.9, 2.95], "N": [2.87, 2.89], "Si": [2.96]}, "next_atom_beyond_those_A": 3.27, "Voronoi_volume_A3": 16.2, "from_the_nearest_Rh_site_A": 0.32, "Bader_charge_e": 0.16}, "emptiest_Rh_site_before_it_was_emptied": {"height_A": -1.0, "neighbours_A": {"N": [2.08], "Si": [2.4], "Rh": [2.61, 2.62, 2.64, 2.64, 2.66, 2.71, 2.72, 2.73, 2.85]}, "next_atom_beyond_those_A": 3.29, "Voronoi_volume_A3": 12.8}, "nearest_atom_to_that_site_now_A": 1.87, "Ag_to_that_A": 4.43, "over_the_lowest_form_eV": {"r²SCAN": 0.05}}, {"form": "C", "Ag": {"height_A": -0.83, "neighbours_A": {"Rh": [2.62, 2.68, 2.75, 2.8, 2.81, 2.86, 2.89, 2.98], "N": [2.65, 3.1], "Si": [2.66]}, "next_atom_beyond_those_A": 3.6, "Voronoi_volume_A3": 18.2, "from_the_nearest_Rh_site_A": 0.23, "Bader_charge_e": 0.17}, "emptiest_Rh_site_before_it_was_emptied": {"height_A": -0.85, "neighbours_A": {"N": [2.11]}, "next_atom_beyond_those_A": 2.63, "Voronoi_volume_A3": 14.3}, "nearest_atom_to_that_site_now_A": 2.25, "Ag_to_that_A": 2.5, "over_the_lowest_form_eV": {"r²SCAN": 1.0}}, {"form": "D", "Ag": {"height_A": -0.85, "neighbours_A": {"N": [2.61], "Si": [2.66], "Rh": [2.66, 2.66, 2.69, 2.78, 2.83, 2.88, 2.89, 2.9]}, "next_atom_beyond_those_A": 3.22, "Voronoi_volume_A3": 17.5, "from_the_nearest_Rh_site_A": 0.16, "Bader_charge_e": 0.14}, "emptiest_Rh_site_before_it_was_emptied": {"height_A": -1.17, "neighbours_A": {"Si": [2.26], "Rh": [2.57, 2.58, 2.63, 2.64, 2.65, 2.67, 2.67, 2.68, 2.88]}, "next_atom_beyond_those_A": 3.03, "Voronoi_volume_A3": 13.5}, "nearest_atom_to_that_site_now_A": 2.06, "Ag_to_that_A": 2.59, "over_the_lowest_form_eV": {"r²SCAN": 1.17}}, {"form": "E", "Ag": {"height_A": -3.11, "neighbours_A": {"Rh": [2.67, 2.68, 2.74, 2.75, 2.77, 2.79, 2.8, 2.82, 2.87, 2.87, 2.87]}, "next_atom_beyond_those_A": 3.5, "Voronoi_volume_A3": 16.4, "from_the_nearest_Rh_site_A": 0.25, "Bader_charge_e": 0.1}, "emptiest_Rh_site_before_it_was_emptied": {"height_A": -3.17, "neighbours_A": {"Rh": [2.62, 2.65, 2.66, 2.66, 2.67, 2.69, 2.71, 2.71, 2.71, 2.73, 2.74, 2.74]}, "next_atom_beyond_those_A": 3.77, "Voronoi_volume_A3": 13.7}, "nearest_atom_to_that_site_now_A": 2.43, "Ag_to_that_A": 2.5, "over_the_lowest_form_eV": {"r²SCAN": 1.33}}, {"form": "F", "Ag": {"height_A": -3.18, "neighbours_A": {"Rh": [2.64, 2.68, 2.69, 2.7, 2.72, 2.74, 2.75, 2.79, 2.8, 2.82, 2.95]}, "next_atom_beyond_those_A": 3.56, "Voronoi_volume_A3": 15.9, "from_the_nearest_Rh_site_A": 0.12, "Bader_charge_e": 0.08}, "emptiest_Rh_site_before_it_was_emptied": {"height_A": -3.23, "neighbours_A": {"Rh": [2.67, 2.67, 2.67, 2.68, 2.68, 2.68, 2.69, 2.69, 2.69, 2.71, 2.71, 2.71]}, "next_atom_beyond_those_A": 3.77, "Voronoi_volume_A3": 13.8}, "nearest_atom_to_that_site_now_A": 2.55, "Ag_to_that_A": 2.59, "over_the_lowest_form_eV": {"r²SCAN": 1.35}}], "lowest_form_over_the_lowest_state_of_Ag_here_eV": {"r²SCAN": 0.73, "PBEsol": 0.66, "RPBE": 0.64}, "main_hops": [{"hop": 1, "between_forms": ["E", "F"], "atoms_that_move_A": [["Ag", 2.39]], "Ag_at_the_top": {"height_A": -2.97, "neighbours_A": {"Rh": [2.48, 2.57, 2.68, 2.73, 2.73, 2.81, 3.0, 3.11]}, "next_atom_beyond_those_A": 3.37, "Voronoi_volume_A3": 18.3, "Bader_charge_e": 0.13}, "top_over_its_two_ends_eV": {"r²SCAN": [0.6, 0.59]}, "top_over_the_lowest_form_eV": {"r²SCAN": 1.93}}, {"hop": 2, "between_forms": ["C", "D"], "atoms_that_move_A": [["Rh", 2.72]], "Rh_at_the_top": {"height_A": -0.98, "neighbours_A": {"N": [2.12], "Si": [2.41], "Rh": [2.46, 2.51, 2.82], "Ag": [2.58]}, "next_atom_beyond_those_A": 2.99, "Voronoi_volume_A3": 16.7, "Bader_charge_e": -0.01}, "top_over_its_two_ends_eV": {"r²SCAN": [1.27, 1.09]}, "top_over_the_lowest_form_eV": {"r²SCAN": 2.27}}], "lowest_route_along_[-101]": {"hops_in_a_repeat": 45, "repeat_A": {"[-101]": 13.44, "[1-21]": 0.0}, "highest_hop": 2, "migration_barrier_eV": {"r²SCAN": 2.27, "PBEsol": 2.53, "RPBE": 2.09}}, "lowest_route_along_[1-21]": {"hops_in_a_repeat": 45, "repeat_A": {"[-101]": 6.72, "[1-21]": 11.64}, "highest_hop": 2, "migration_barrier_eV": {"r²SCAN": 2.27, "PBEsol": 2.53, "RPBE": 2.09}}}, {"defect": "Ag as an interstitial, or on a site beside an interstitial Rh atom", "searched": {"PET-MAD": {"starts": 268, "forms": 110, "paths": 1032}, "r²SCAN": {"forms": 19, "paths": 9, "further_tops_looked_at": 1}}, "forms": [{"form": "A", "Ag": {"height_A": -0.82, "neighbours_A": {"Rh": [2.61, 2.62, 2.63, 2.75, 2.77, 2.79, 2.85, 2.85, 2.86], "N": [2.95, 3.04, 3.05, 3.05]}, "next_atom_beyond_those_A": 3.57, "Voronoi_volume_A3": 15.8, "from_the_nearest_Rh_site_A": 0.24, "Bader_charge_e": 0.17}, "Rh_atom_farthest_off_a_site": {"height_A": 0.98, "neighbours_A": {"N": [2.02, 2.18, 2.19]}, "next_atom_beyond_those_A": 2.45, "Voronoi_volume_A3": 14.0, "from_the_nearest_Rh_site_A": 2.41}, "Ag_to_that_A": 4.76, "host_atoms_well_off_their_sites": 2, "over_the_lowest_form_eV": {"r²SCAN": 0.0}}, {"form": "B", "Ag": {"height_A": -0.87, "neighbours_A": {"Rh": [2.68, 2.71, 2.73, 2.74, 2.75, 2.81, 2.81, 2.87, 2.87, 2.98], "Si": [2.88], "N": [2.91, 2.99]}, "next_atom_beyond_those_A": 3.43, "Voronoi_volume_A3": 15.7, "from_the_nearest_Rh_site_A": 0.18, "Bader_charge_e": 0.12}, "Rh_atom_farthest_off_a_site": {"height_A": 0.41, "neighbours_A": {"N": [1.99, 2.11], "Rh": [2.29, 2.38], "Si": [2.48]}, "next_atom_beyond_those_A": 2.68, "Voronoi_volume_A3": 12.3, "from_the_nearest_Rh_site_A": 1.8}, "Ag_to_that_A": 2.68, "host_atoms_well_off_their_sites": 1, "over_the_lowest_form_eV": {"r²SCAN": 1.72}}, {"form": "C", "Ag": {"height_A": 0.47, "neighbours_A": {"N": [2.09, 2.65, 2.65, 2.66], "Rh": [2.46, 2.46, 2.46], "Si": [2.67, 2.68, 2.68]}, "next_atom_beyond_those_A": 3.33, "Voronoi_volume_A3": 13.4, "from_the_nearest_Rh_site_A": 2.16, "Bader_charge_e": 0.29}, "over_the_lowest_form_eV": {"r²SCAN": 2.09}}, {"form": "D", "Ag": {"height_A": -1.25, "neighbours_A": {"N": [2.44], "Rh": [2.48, 2.58, 2.61, 2.62, 2.63, 2.73, 2.78, 2.79, 2.82, 2.9]}, "next_atom_beyond_those_A": 3.2, "Voronoi_volume_A3": 13.9, "from_the_nearest_Rh_site_A": 0.41, "Bader_charge_e": 0.14}, "Rh_atom_farthest_off_a_site": {"height_A": 0.67, "neighbours_A": {"N": [2.09, 2.1, 2.14, 2.57], "Si": [2.3, 2.46], "Rh": [2.45], "Ag": [2.48]}, "next_atom_beyond_those_A": 2.65, "Voronoi_volume_A3": 11.4, "from_the_nearest_Rh_site_A": 2.09}, "Ag_to_that_A": 2.48, "host_atoms_well_off_their_sites": 1, "over_the_lowest_form_eV": {"r²SCAN": 2.93}}, {"form": "E", "Ag": {"height_A": -1.46, "neighbours_A": {"Rh": [2.39, 2.51, 2.52, 2.58, 2.61, 2.62, 2.77, 2.81, 2.82, 2.89], "N": [2.66]}, "next_atom_beyond_those_A": 3.48, "Voronoi_volume_A3": 13.7, "from_the_nearest_Rh_site_A": 0.59, "Bader_charge_e": 0.09}, "Rh_atom_farthest_off_a_site": {"height_A": 0.67, "neighbours_A": {"N": [1.95, 2.19, 2.48, 2.51], "Ag": [2.39], "Si": [2.41, 2.42, 2.53], "Rh": [2.63, 2.63]}, "next_atom_beyond_those_A": 3.22, "Voronoi_volume_A3": 11.7, "from_the_nearest_Rh_site_A": 1.83}, "Ag_to_that_A": 2.39, "host_atoms_well_off_their_sites": 2, "over_the_lowest_form_eV": {"r²SCAN": 3.75}}], "lowest_form_over_the_lowest_state_of_Ag_here_eV": {"r²SCAN": 0.73, "PBEsol": 0.64, "RPBE": 0.74}, "main_hops": [{"hop": 1, "between_forms": ["B", "C"], "atoms_that_move_A": [["Rh", 3.19], ["Rh", 2.08], ["Ag", 2.03]], "Ag_at_the_top": {"height_A": 0.38, "neighbours_A": {"N": [2.34, 2.36, 2.4, 2.67], "Rh": [2.35, 2.82, 2.9, 2.91], "Si": [2.41, 2.63, 2.91]}, "next_atom_beyond_those_A": 3.12, "Voronoi_volume_A3": 13.4, "Bader_charge_e": 0.3}, "top_over_its_two_ends_eV": {"r²SCAN": [1.99, 1.62]}, "top_over_the_lowest_form_eV": {"r²SCAN": 3.71}}, {"hop": 2, "between_forms": ["E", "D"], "atoms_that_move_A": [["Si", 1.28]], "Si_at_the_top": {"height_A": 1.0, "neighbours_A": {"N": [1.73, 1.79, 1.97]}, "next_atom_beyond_those_A": 2.3, "Voronoi_volume_A3": 9.5, "Bader_charge_e": 2.47}, "top_over_its_two_ends_eV": {"r²SCAN": [0.15, 0.98]}, "top_over_the_lowest_form_eV": {"r²SCAN": 3.91}}], "lowest_route_along_[-101]": {"hops_in_a_repeat": 23, "repeat_A": {"[-101]": 6.71, "[1-21]": 11.64}, "highest_hop": 2, "migration_barrier_eV": {"r²SCAN": 3.91, "PBEsol": 3.87, "RPBE": 3.5}}, "lowest_route_along_[1-21]": {"hops_in_a_repeat": 23, "repeat_A": {"[-101]": 6.71, "[1-21]": 11.64}, "highest_hop": 2, "migration_barrier_eV": {"r²SCAN": 3.91, "PBEsol": 3.87, "RPBE": 3.5}}}], "result": {"in the perfect crystal": {"carried_in_r²SCAN_by": "Ag in place of Rh, with one Rh vacancy", "activation_energy_eV": {"r²SCAN": 3.45, "PBEsol": 3.82, "RPBE": 3.2}}, "along [-101]": {"carried_in_r²SCAN_by": "Ag in place of Rh, with one Rh vacancy", "activation_energy_eV": {"r²SCAN": 3.0, "PBEsol": 3.19, "RPBE": 2.74}}, "along [1-21]": {"carried_in_r²SCAN_by": "Ag in place of Rh, with one Rh vacancy", "activation_energy_eV": {"r²SCAN": 3.0, "PBEsol": 3.19, "RPBE": 2.74}}, "segregation_energy_eV_negative_if_bound": {"r²SCAN": -1.01, "PBEsol": -0.99, "RPBE": -0.93}, "easiest_top_over_the_lowest_state_in_the_perfect_crystal_eV": {"r²SCAN": 1.99, "PBEsol": 2.2, "RPBE": 1.81}, "easiest_direction_less_the_perfect_crystal_eV": {"r²SCAN": -0.46, "PBEsol": -0.64, "RPBE": -0.46}, "agreement": "The methods agree on the sign. In r²SCAN, PBEsol and RPBE the activation energy is lower along the interface. They span 0.18 eV, or 28% of the largest.", "with_the_segregation_energy_counted": {"about": "That difference plus the segregation energy is the change in the activation energy of the flux of Ag, while it's dilute and in equilibrium with the perfect crystal. A strongly bound one soon fills its sites, and then gains less.", "easiest_direction_less_the_perfect_crystal_eV": {"r²SCAN": -1.46, "PBEsol": -1.62, "RPBE": -1.39}, "agreement": "The methods agree on the sign. In r²SCAN, PBEsol and RPBE that flux has a lower activation energy along the interface. They span 0.23 eV, or 14% of the largest."}, "log10_rates": {"about": "The common logarithm of (kT/h) exp(−E/kT), per second, with that activation energy as E. The prefactor is assumed, and entropies and correlation are left out, so it may be off by a few powers of ten.", "at_100_C": {"easiest direction": {"r²SCAN": -27.6, "PBEsol": -30.2, "RPBE": -24.1, "spread": 6.1}, "perfect crystal": {"r²SCAN": -33.7, "PBEsol": -38.7, "RPBE": -30.3, "spread": 8.4}}, "at_400_C": {"easiest direction": {"r²SCAN": -9.3, "PBEsol": -10.7, "RPBE": -7.4, "spread": 3.3}, "perfect crystal": {"r²SCAN": -12.7, "PBEsol": -15.5, "RPBE": -10.8, "spread": 4.7}}}}, "structures": {"of": "Ag in place of Rh, with one Rh vacancy, at the interface, relaxed in r²SCAN", "cell_A": [[13.4368, 0.0, 0.0], [-6.7184, 11.6366, 0.0], [0.0, 0.0, 22.7301]], "interface_at_z_A": 11.37, "symbols": "Si Si Si N N N N Si Si Si N N N N Si Si Si N N N N Si Si Si N N N N Si Si Si N N N N Si Si Si N N N N Rh Rh Rh Rh Rh Rh Rh Rh Rh Rh Rh Rh Rh Rh Rh Rh Rh Rh Rh Rh Rh Rh Rh Rh Rh Si Si Si N N N N Si Si Si N N N N Si Si Si N N N N Si Si Si N N N N Si Si Si N N N N Si Si Si N N N N Si Si Si N N N N Si Si Si N N N N Si Si Si N N N N Si Si Si N N N N Si Si Si N N N N Si Si Si N N N N Si Si Si N N N N Si Si Si N N N N Si Si Si N N N N Si Si Si N N N N Si Si Si N N N N Si Si Si N N N N Rh Rh Rh Rh Rh Rh Rh Rh Rh Rh Rh Rh Rh Rh Rh Rh Rh Rh Rh Rh Rh Rh Rh Rh Rh Rh Rh Rh Rh Rh Rh Rh Rh Rh Rh Rh Rh Rh Rh Rh Rh Rh Rh Rh Rh Rh Rh Rh Rh Rh Rh Rh Rh Rh Rh Rh Rh Rh Rh Rh Rh Rh Rh Rh Rh Rh Rh Rh Rh Rh Rh Rh Rh Rh Rh Rh Rh Rh Rh Rh Rh Rh Rh Rh Rh Rh Rh Rh Rh Rh Rh Rh Rh Rh Rh Rh Rh Rh Ag", "lowest_form_A": [[5.54, 6.32, 21.01], [5.15, 9.35, 21.0], [2.75, 7.55, 20.96], [4.5, 7.74, 21.07], [11.21, 1.06, 20.9], [6.91, 1.42, 20.9], [2.03, 9.16, 20.9], [-1.2, 10.26, 21.0], [5.16, 1.6, 20.96], [-4.02, 11.43, 21.01], [-2.27, 11.63, 21.07], [4.49, 4.95, 20.89], [0.19, 5.29, 20.89], [2.04, 1.4, 20.89], [-1.2, 2.49, 20.96], [-1.53, 5.52, 21.01], [9.48, 3.67, 21.0], [-2.23, 3.91, 21.07], [-2.25, 8.87, 20.9], [6.88, 9.14, 20.9], [8.8, 5.27, 20.9], [7.87, 1.4, 22.33], [1.57, 10.0, 22.33], [10.71, 0.25, 22.33], [8.96, 0.0, 22.29], [2.17, 6.68, 22.28], [6.59, 6.1, 22.42], [4.6, 10.22, 22.42], [1.18, 5.32, 22.3], [1.52, 2.25, 22.3], [4.01, 4.08, 22.3], [2.24, 3.88, 22.2], [-4.73, 10.64, 22.42], [-0.17, 10.3, 22.42], [4.7, 2.54, 22.28], [7.78, 9.15, 22.37], [8.34, 6.04, 22.37], [-2.68, 8.09, 22.37], [-4.48, 7.76, 22.28], [9.01, 2.75, 22.42], [-0.16, 2.42, 22.28], [-1.86, 6.54, 22.42], [-5.71, 11.63, 1.37], [-0.47, 2.35, 1.54], [-1.8, 4.59, 1.66], [-3.11, 6.84, 1.65], [-4.36, 9.4, 1.65], [3.65, 0.03, 1.66], [2.27, 2.32, 1.72], [0.87, 4.64, 1.72], [-0.51, 6.89, 1.37], [-1.77, 9.26, 1.48], [-0.43, 11.61, 1.4], [4.92, 2.31, 1.54], [3.58, 4.69, 1.72], [2.26, 6.99, 1.54], [0.9, 9.22, 1.62], [8.96, 0.0, 1.68], [7.53, 2.38, 1.62], [6.22, 4.76, 1.37], [4.87, 7.02, 1.66], [3.6, 9.34, 1.4], [11.73, 0.05, 1.62], [10.27, 2.33, 1.4], [8.9, 4.66, 1.48], [7.47, 7.04, 1.65], [6.3, 9.36, 1.48], [5.6, 6.36, 12.32], [5.22, 9.51, 12.32], [2.82, 7.52, 12.36], [4.59, 7.84, 12.38], [11.24, 1.24, 12.4], [6.8, 1.44, 12.37], [2.15, 9.1, 12.37], [-1.19, 10.27, 12.3], [5.14, 1.79, 12.29], [-4.04, 11.54, 12.26], [-2.28, 11.75, 12.23], [4.48, 5.01, 12.28], [0.14, 5.28, 12.27], [1.93, 1.45, 12.29], [-1.22, 2.62, 12.38], [-1.59, 5.59, 12.32], [9.29, 3.78, 12.34], [11.06, 3.99, 12.39], [-2.2, 8.86, 12.3], [6.95, 9.34, 12.24], [8.7, 5.38, 12.33], [7.88, 1.43, 13.67], [1.56, 10.05, 13.65], [10.69, 0.28, 13.68], [8.95, 0.04, 13.61], [2.25, 6.69, 13.76], [6.51, 6.38, 13.79], [4.72, 10.32, 13.75], [1.18, 5.3, 13.68], [1.5, 2.32, 13.7], [3.94, 4.14, 13.7], [2.22, 3.92, 13.62], [-4.46, 10.67, 13.72], [-0.2, 10.25, 13.72], [4.64, 2.55, 13.77], [7.95, 9.28, 13.67], [8.24, 6.25, 13.73], [-2.74, 8.01, 13.7], [-4.49, 7.84, 13.66], [8.87, 2.89, 13.75], [-0.22, 2.58, 13.8], [-2.03, 6.42, 13.77], [5.5, 6.39, 15.2], [5.19, 9.42, 15.17], [2.71, 7.61, 15.18], [4.46, 7.81, 15.15], [11.18, 1.08, 15.17], [6.93, 1.46, 15.16], [1.99, 9.21, 15.15], [-1.2, 10.26, 15.17], [5.19, 1.65, 15.16], [-3.99, 11.5, 15.17], [4.48, 0.05, 15.13], [4.47, 4.96, 15.17], [0.21, 5.36, 15.15], [1.99, 1.46, 15.15], [-1.23, 2.51, 15.2], [-1.54, 5.53, 15.19], [9.42, 3.74, 15.18], [11.17, 3.93, 15.16], [-2.23, 8.84, 15.17], [6.94, 9.25, 15.13], [8.72, 5.36, 15.17], [7.91, 1.45, 16.59], [1.52, 10.06, 16.59], [10.69, 0.22, 16.6], [8.95, 0.03, 16.59], [2.22, 6.76, 16.61], [6.49, 6.36, 16.64], [4.71, 10.26, 16.62], [1.19, 5.33, 16.59], [1.52, 2.3, 16.6], [3.98, 4.1, 16.6], [2.23, 3.91, 16.59], [-4.49, 10.64, 16.61], [-0.23, 10.24, 16.62], [4.71, 2.5, 16.61], [7.92, 9.22, 16.59], [8.24, 6.19, 16.62], [-2.74, 7.99, 16.6], [-4.49, 7.8, 16.6], [8.93, 2.89, 16.62], [-0.24, 2.48, 16.63], [-2.01, 6.38, 16.64], [5.52, 6.36, 18.09], [5.18, 9.39, 18.07], [2.72, 7.59, 18.06], [4.47, 7.78, 18.09], [11.2, 1.05, 18.05], [6.94, 1.46, 18.04], [1.99, 9.19, 18.04], [-1.2, 10.24, 18.07], [5.18, 1.63, 18.05], [-4.0, 11.46, 18.07], [4.47, 0.02, 18.08], [4.49, 4.93, 18.05], [0.21, 5.34, 18.04], [1.99, 1.43, 18.04], [-1.21, 2.48, 18.07], [-1.54, 5.52, 18.08], [9.44, 3.71, 18.07], [-2.25, 3.9, 18.09], [-2.23, 8.81, 18.05], [6.94, 9.22, 18.04], [8.72, 5.31, 18.05], [7.92, 1.43, 19.48], [1.52, 10.04, 19.48], [10.7, 0.19, 19.48], [8.95, 0.01, 19.51], [2.23, 6.74, 19.49], [6.51, 6.33, 19.54], [4.7, 10.22, 19.52], [1.2, 5.32, 19.47], [1.52, 2.28, 19.48], [3.99, 4.07, 19.48], [2.24, 3.89, 19.49], [-4.5, 10.61, 19.52], [-0.23, 10.23, 19.52], [4.7, 2.47, 19.5], [7.91, 9.18, 19.48], [8.26, 6.16, 19.5], [-2.74, 7.97, 19.49], [-4.48, 7.77, 19.51], [8.96, 2.85, 19.52], [-0.23, 2.46, 19.5], [-2.01, 6.37, 19.54], [-4.47, 10.87, 3.8], [0.88, 1.51, 3.76], [-0.46, 3.82, 3.83], [-1.77, 6.17, 3.8], [-3.1, 8.5, 3.75], [-1.77, 10.85, 3.8], [3.63, 1.54, 3.82], [2.24, 3.86, 3.89], [0.89, 6.2, 3.77], [-0.44, 8.5, 3.8], [0.89, 10.84, 3.79], [6.29, 1.52, 3.69], [4.95, 3.86, 3.76], [3.56, 6.23, 3.83], [2.25, 8.54, 3.69], [3.6, 10.84, 3.8], [8.96, 1.55, 3.8], [7.6, 3.86, 3.82], [6.25, 6.18, 3.8], [4.91, 8.53, 3.8], [6.28, 10.85, 3.81], [11.62, 1.54, 3.69], [10.3, 3.84, 3.8], [8.93, 6.16, 3.75], [7.61, 8.56, 3.75], [-3.13, 10.04, 5.95], [2.23, 0.76, 5.95], [0.89, 3.08, 6.04], [-0.42, 5.41, 5.97], [-1.78, 7.72, 5.96], [-0.46, 10.06, 5.98], [4.95, 0.76, 5.98], [3.59, 3.05, 6.04], [2.26, 5.41, 6.03], [0.91, 7.74, 5.98], [2.23, 10.05, 5.96], [7.63, 0.76, 5.95], [6.28, 3.06, 5.99], [4.93, 5.38, 5.96], [3.57, 7.74, 6.0], [4.93, 10.05, 6.0], [10.32, 0.74, 5.95], [8.98, 3.09, 5.99], [7.62, 5.4, 5.97], [6.28, 7.73, 5.97], [-5.82, 10.06, 5.97], [12.98, 0.75, 5.99], [11.66, 3.05, 6.0], [10.3, 5.4, 5.96], [-4.48, 7.72, 5.88], [-1.82, 9.3, 8.17], [3.54, -0.02, 8.08], [2.26, 2.25, 8.21], [0.93, 4.62, 8.2], [-0.42, 6.97, 8.14], [0.85, 9.28, 8.17], [6.29, 0.0, 8.14], [4.94, 2.29, 8.25], [3.61, 4.58, 8.2], [2.24, 6.91, 8.28], [3.56, 9.24, 8.15], [8.98, -0.04, 8.13], [7.68, 2.33, 8.16], [6.28, 4.58, 8.15], [4.93, 6.89, 8.11], [6.27, 9.23, 8.17], [4.95, 11.54, 8.21], [10.36, 2.28, 8.16], [9.01, 4.64, 8.18], [7.65, 6.96, 8.14], [-4.47, 9.22, 8.12], [0.88, -0.03, 8.15], [-0.41, 2.29, 8.28], [-1.74, 4.63, 8.11], [-3.17, 6.97, 8.13], [-0.51, 8.56, 10.41], [-1.85, 11.06, 10.23], [0.81, 6.2, 10.49], [2.12, 8.55, 10.36], [0.87, 10.84, 10.32], [6.47, 1.54, 10.33], [5.07, 3.8, 10.62], [3.5, 6.02, 10.52], [4.82, 8.34, 10.29], [3.58, 10.75, 10.35], [9.06, 1.49, 10.31], [7.73, 3.83, 10.4], [6.35, 6.13, 10.2], [7.6, 8.45, 10.46], [6.28, 10.71, 10.48], [11.65, 1.37, 10.38], [10.49, 3.82, 10.31], [8.99, 6.19, 10.46], [-3.14, 8.56, 10.48], [-4.51, 10.76, 10.17], [0.91, 1.36, 10.5], [-0.28, 3.8, 10.52], [-1.82, 6.25, 10.17], [2.41, 3.56, 10.64]], "top_of_the_easiest_route_A": [[5.54, 6.32, 21.01], [5.15, 9.35, 21.0], [2.75, 7.55, 20.96], [4.5, 7.74, 21.07], [11.21, 1.06, 20.9], [6.91, 1.42, 20.9], [2.03, 9.16, 20.9], [-1.2, 10.26, 21.0], [5.16, 1.6, 20.96], [-4.02, 11.43, 21.01], [-2.27, 11.63, 21.07], [4.49, 4.95, 20.89], [0.19, 5.29, 20.89], [2.04, 1.4, 20.89], [-1.2, 2.49, 20.96], [-1.53, 5.52, 21.01], [9.48, 3.67, 21.0], [-2.23, 3.91, 21.07], [-2.25, 8.87, 20.9], [6.88, 9.14, 20.9], [8.8, 5.27, 20.9], [7.87, 1.4, 22.33], [1.57, 10.0, 22.33], [10.71, 0.25, 22.33], [8.96, 0.0, 22.29], [2.17, 6.68, 22.28], [6.59, 6.1, 22.42], [4.6, 10.22, 22.42], [1.18, 5.32, 22.3], [1.52, 2.25, 22.3], [4.01, 4.08, 22.3], [2.24, 3.88, 22.2], [-4.73, 10.64, 22.42], [-0.17, 10.3, 22.42], [4.7, 2.54, 22.28], [7.78, 9.15, 22.37], [8.34, 6.04, 22.37], [-2.68, 8.09, 22.37], [-4.48, 7.76, 22.28], [9.01, 2.75, 22.42], [-0.16, 2.42, 22.28], [-1.86, 6.54, 22.42], [-5.71, 11.63, 1.37], [-0.47, 2.35, 1.54], [-1.8, 4.59, 1.66], [-3.11, 6.84, 1.65], [-4.36, 9.4, 1.65], [3.65, 0.03, 1.66], [2.27, 2.32, 1.72], [0.87, 4.64, 1.72], [-0.51, 6.89, 1.37], [-1.77, 9.26, 1.48], [-0.43, 11.61, 1.4], [4.92, 2.31, 1.54], [3.58, 4.69, 1.72], [2.26, 6.99, 1.54], [0.9, 9.22, 1.62], [8.96, 0.0, 1.68], [7.53, 2.38, 1.62], [6.22, 4.76, 1.37], [4.87, 7.02, 1.66], [3.6, 9.34, 1.4], [11.73, 0.05, 1.62], [10.27, 2.33, 1.4], [8.9, 4.66, 1.48], [7.47, 7.04, 1.65], [6.3, 9.36, 1.48], [5.54, 6.34, 12.3], [5.22, 9.5, 12.32], [2.79, 7.5, 12.35], [4.56, 7.83, 12.38], [11.14, 1.22, 12.38], [6.73, 1.4, 12.4], [2.07, 9.05, 12.36], [-1.28, 10.12, 12.39], [5.05, 1.6, 12.37], [-4.07, 11.39, 12.32], [-2.3, 11.56, 12.4], [4.42, 5.0, 12.27], [0.05, 5.13, 12.28], [2.01, 1.36, 12.3], [-1.27, 2.58, 12.43], [-1.64, 5.54, 12.25], [9.27, 3.66, 12.32], [11.01, 3.96, 12.37], [-2.33, 8.79, 12.34], [6.94, 9.3, 12.27], [8.59, 5.26, 12.26], [7.84, 1.38, 13.69], [1.52, 10.0, 13.66], [10.64, 0.24, 13.68], [8.9, -0.01, 13.61], [2.19, 6.65, 13.74], [6.46, 6.33, 13.77], [4.69, 10.29, 13.75], [1.14, 5.26, 13.65], [1.5, 2.27, 13.68], [3.91, 4.1, 13.68], [2.19, 3.87, 13.59], [-4.52, 10.58, 13.79], [-0.23, 10.15, 13.75], [4.59, 2.49, 13.78], [7.89, 9.18, 13.71], [8.17, 6.15, 13.7], [-2.82, 7.93, 13.72], [-4.56, 7.74, 13.67], [8.84, 2.82, 13.76], [-0.23, 2.48, 13.8], [-2.08, 6.36, 13.72], [5.46, 6.34, 15.19], [5.15, 9.38, 15.17], [2.68, 7.56, 15.17], [4.43, 7.77, 15.14], [11.15, 1.04, 15.18], [6.9, 1.42, 15.18], [1.97, 9.17, 15.15], [-1.24, 10.2, 15.19], [5.15, 1.61, 15.19], [-4.02, 11.45, 15.2], [4.45, -0.0, 15.16], [4.43, 4.92, 15.15], [0.18, 5.31, 15.14], [1.97, 1.42, 15.15], [-1.24, 2.45, 15.21], [-1.57, 5.48, 15.16], [9.4, 3.68, 15.18], [11.15, 3.87, 15.15], [-2.28, 8.78, 15.17], [6.9, 9.19, 15.16], [8.68, 5.29, 15.15], [7.89, 1.41, 16.6], [1.5, 10.02, 16.59], [10.67, 0.19, 16.61], [8.92, -0.0, 16.59], [2.19, 6.73, 16.61], [6.46, 6.32, 16.62], [4.68, 10.22, 16.63], [1.16, 5.3, 16.58], [1.5, 2.27, 16.6], [3.95, 4.07, 16.6], [2.2, 3.88, 16.58], [-4.52, 10.61, 16.64], [-0.25, 10.19, 16.62], [4.68, 2.47, 16.63], [7.89, 9.17, 16.6], [8.22, 6.14, 16.6], [-2.76, 7.94, 16.61], [-4.51, 7.75, 16.6], [8.91, 2.85, 16.63], [-0.25, 2.44, 16.63], [-2.04, 6.34, 16.61], [5.5, 6.34, 18.08], [5.16, 9.36, 18.07], [2.71, 7.56, 18.05], [4.46, 7.76, 18.08], [11.19, 1.02, 18.05], [6.92, 1.44, 18.05], [1.98, 9.17, 18.04], [-1.22, 10.22, 18.08], [5.17, 1.61, 18.07], [-4.01, 11.44, 18.08], [4.46, -0.0, 18.09], [4.47, 4.91, 18.04], [0.2, 5.32, 18.04], [1.98, 1.41, 18.04], [-1.22, 2.46, 18.07], [-1.55, 5.49, 18.08], [9.43, 3.69, 18.07], [-2.26, 3.88, 18.08], [-2.24, 8.78, 18.05], [6.92, 9.19, 18.05], [8.7, 5.29, 18.04], [7.92, 1.42, 19.48], [1.52, 10.03, 19.48], [10.7, 0.18, 19.49], [8.95, -0.0, 19.51], [2.22, 6.73, 19.49], [6.5, 6.32, 19.53], [4.69, 10.21, 19.53], [1.19, 5.31, 19.47], [1.52, 2.27, 19.48], [3.98, 4.07, 19.48], [2.23, 3.88, 19.49], [-4.51, 10.6, 19.53], [-0.23, 10.22, 19.52], [4.7, 2.46, 19.5], [7.9, 9.17, 19.49], [8.25, 6.14, 19.49], [-2.74, 7.96, 19.5], [-4.49, 7.76, 19.51], [8.95, 2.84, 19.52], [-0.24, 2.45, 19.49], [-2.02, 6.36, 19.53], [-4.46, 10.88, 3.8], [0.9, 1.54, 3.77], [-0.46, 3.85, 3.84], [-1.77, 6.2, 3.8], [-3.09, 8.52, 3.74], [-1.76, 10.87, 3.79], [3.64, 1.56, 3.82], [2.26, 3.88, 3.87], [0.89, 6.23, 3.75], [-0.44, 8.53, 3.8], [0.9, 10.86, 3.79], [6.3, 1.54, 3.7], [4.97, 3.88, 3.76], [3.58, 6.24, 3.83], [2.27, 8.56, 3.68], [3.61, 10.86, 3.8], [8.98, 1.57, 3.8], [7.63, 3.89, 3.82], [6.27, 6.2, 3.8], [4.93, 8.54, 3.81], [6.3, 10.87, 3.81], [11.64, 1.56, 3.7], [10.32, 3.86, 3.81], [8.95, 6.18, 3.76], [7.63, 8.56, 3.76], [-3.11, 10.09, 5.95], [2.25, 0.79, 5.95], [0.9, 3.1, 6.01], [-0.4, 5.45, 5.96], [-1.77, 7.76, 5.97], [-0.43, 10.1, 5.98], [4.98, 0.79, 5.98], [3.62, 3.09, 6.01], [2.27, 5.44, 6.01], [0.93, 7.77, 5.95], [2.26, 10.09, 5.94], [7.65, 0.8, 5.95], [6.31, 3.09, 6.0], [4.95, 5.41, 5.96], [3.6, 7.77, 5.99], [4.97, 10.08, 5.99], [10.34, 0.78, 5.96], [9.0, 3.12, 6.01], [7.64, 5.43, 5.98], [6.31, 7.76, 5.97], [-5.79, 10.09, 5.97], [13.01, 0.78, 5.98], [11.68, 3.09, 6.02], [10.34, 5.44, 6.0], [-4.44, 7.75, 5.9], [-1.79, 9.36, 8.16], [3.6, 0.03, 8.1], [2.26, 2.33, 8.15], [0.92, 4.68, 8.18], [-0.41, 7.05, 8.09], [0.92, 9.35, 8.12], [6.32, 0.05, 8.16], [4.96, 2.36, 8.26], [3.61, 4.66, 8.16], [2.27, 6.99, 8.22], [3.6, 9.3, 8.14], [9.02, 0.02, 8.12], [7.71, 2.39, 8.23], [6.31, 4.64, 8.15], [4.97, 6.94, 8.1], [6.31, 9.26, 8.18], [5.0, 11.59, 8.19], [10.39, 2.32, 8.17], [9.05, 4.69, 8.2], [7.71, 7.0, 8.14], [-4.43, 9.25, 8.12], [0.93, -0.01, 8.14], [-0.39, 2.32, 8.28], [-1.68, 4.72, 8.16], [-3.07, 7.0, 8.24], [-1.78, 11.06, 10.33], [3.62, 1.71, 10.46], [2.27, 3.86, 10.3], [2.18, 8.62, 10.3], [0.97, 10.98, 10.29], [6.45, 1.64, 10.38], [4.98, 3.98, 10.51], [3.33, 6.1, 10.5], [4.82, 8.38, 10.29], [3.62, 10.8, 10.34], [9.08, 1.6, 10.37], [7.72, 3.94, 10.5], [6.39, 6.21, 10.2], [7.62, 8.49, 10.47], [6.32, 10.76, 10.47], [11.71, 1.38, 10.37], [10.55, 3.9, 10.28], [9.06, 6.2, 10.45], [-3.12, 8.54, 10.44], [-4.45, 10.75, 10.19], [1.03, 1.4, 10.44], [-0.22, 3.59, 10.63], [-0.19, 6.04, 10.38], [-0.44, 8.61, 10.49]]}, "run_times": ["search for forms and paths on the learned potential PET-MAD, 23 runs (107 to 294 atoms): 2 to 3,714 s each on 8 vCPUs (AMD EPYC, AMD EPYC 9755, Intel Xeon).", "search for forms and paths on the learned potential PET-MAD, 3 runs (292 to 294 atoms): 86 to 17,323 s each on 16 vCPUs (AMD EPYC 9755, Intel Xeon).", "force constants on the learned potential PET-MAD, from which DFT's optimiser starts, 23 runs (292 to 294 atoms): 106 to 741 s each on 8 vCPUs (AMD EPYC, AMD EPYC 9755, Intel Xeon).", "r²SCAN relaxations of forms, paths and saddles in the DFT code, 25 runs (292 to 294 atoms): 17 to 189 s each on one H100.", "r²SCAN single point, with a search for lower electronic states, in the DFT code, 22 runs (107 to 294 atoms): 38 to 139 s each on one H100.", "PBEsol stresses of the perfect crystal, for its lattice, in the DFT code (1 atoms): 6 s on 16 vCPUs (AMD EPYC).", "PBEsol single point, with a search for lower electronic states, in the DFT code, 9 runs (107 to 294 atoms): 22 to 56 s each on one H100.", "RPBE stresses of the perfect crystal, for its lattice, in the DFT code (1 atoms): 5 s on 16 vCPUs (AMD EPYC).", "RPBE single point, with a search for lower electronic states, in the DFT code, 9 runs (107 to 294 atoms): 23 to 56 s each on one H100.", "r²SCAN single point, with a search for lower electronic states, in the DFT code (293 atoms): 112 s on one H200.", "PBEsol single point, with a search for lower electronic states, in the DFT code, 2 runs (108 to 293 atoms): 21 to 47 s each on one H200.", "RPBE single point, with a search for lower electronic states, in the DFT code, 2 runs (108 to 293 atoms): 22 to 56 s each on one H200.", "r²SCAN relaxations of forms, paths and saddles in the DFT code, 6 runs (107 to 108 atoms): 272 to 571 s each on 8 vCPUs (AMD EPYC 9755)."]}